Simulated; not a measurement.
{"formula": "RbInPo2", "space_group": "I4/mcm", "property": "orbital make-up of the electronic states", "method": {"name": "r²SCAN+rVV10, with Löwdin's projections of the states", "program": "our DFT code", "known_error": "In our tests on 61 crystals, our DFT code and VASP agreed within 0.05 eV on a centre and 1 point on a share nine times in ten, but another choice of orbitals often changes a share by 10 to 60% of itself, and typically moves a centre by 0.1 eV, or by 0.3 for an early metal's d and 0.7 for a metal's p."}, "notes": ["Our DFT code projects the states on free atoms' orbitals, made orthogonal by Löwdin's method, and our own script averages over energy, so counts and shares are approximate.", "A shell's centre is the mean energy of the middle 80% of its filled states, over all its element's atoms, and its marks are the means around their 10% and 90% points. Its count includes its share of the bonds, so a formally empty shell has one too.", "Energies are from the valence-band top, and states are counted down to −17 eV. A shell may have gaps between its marks, so its centre is a mean and needn't be a level. Weight in a distant band can pull a mark far out, and the centre too.", "The shares of the highest filled and the lowest empty state are means over any states that are degenerate with them. Those within 0.3 eV can differ, since a flatter band nearby can outweigh that state.", "The rest of the states lies in shells that aren't named, such as most elements' outer s, or in no orbital, as between the atoms. Most metals' empty p shells aren't projected on, so their neighbours' counts and shares take in part of that weight.", "These states are calculated without spin–orbit coupling, which would split In 5p, Po 6p and Rb 4p, and could mix or swap the make-up of the band edges.", "The remaining notes are on the crystal's structure and ground state.", "Nearly all the compounds of Po from which the hull is built are copies of like elements' compounds, so a missing competing phase is likelier than usual.", "Without spin–orbit coupling, the gap in r²SCAN+rVV10 of a compound of Pb, Bi or Po can be far wider than the real one, as it is in PbTe and Bi₂Te₃.", "With spin–orbit coupling a gap in r²SCAN+rVV10 is usually too narrow, so it needn't be nearer the real one than the gap without."], "values": {"filled_shells": {"Rb 4p": {"electrons_per_atom": 6.0, "centre_eV": -11.17, "lower_mark_eV": -11.6, "upper_mark_eV": -11.0}, "In 5s": {"electrons_per_atom": 1.2, "centre_eV": -4.99, "lower_mark_eV": -8.7, "upper_mark_eV": -3.9}, "In 5p": {"electrons_per_atom": 1.7, "centre_eV": -3.66, "lower_mark_eV": -12.2, "upper_mark_eV": -1.0}, "Po 6p": {"electrons_per_atom": 4.5, "centre_eV": -1.43, "lower_mark_eV": -3.9, "upper_mark_eV": -0.4}}, "shares_within_0.3_eV_of_the_valence_band_top_percent": {"Po 6p": 95, "In 5p": 3, "the rest": 2}, "shares_within_0.3_eV_of_the_conduction_band_bottom_percent": {"Po 6p": 45, "In 5s": 44, "In 5p": 3, "the rest": 8}, "shares_of_the_highest_filled_state_percent": {"Po 6p": 97, "In 5p": 1, "the rest": 2}, "shares_of_the_lowest_empty_state_percent": {"In 5s": 49, "Po 6p": 43, "the rest": 9}}, "structure": {"cell": {"a": 9.002, "c": 7.53}, "sites": [["Rb", "4a", 0, 0, 0.25], ["In", "4b", 0, 0.5, 0.25], ["Po", "8h", 0.1756, 0.6756, 0]], "relaxed_in": "r²SCAN+rVV10", "starting_structure": "a guess, made by putting other elements into another crystal's structure, with its cell estimated from like compounds, by learned potentials and a fit to DFT's volumes"}, "ground_state": {"method": "r²SCAN+rVV10", "program": "our DFT code", "energy_above_hull_meV_per_atom": 0, "magnetic_order": "none"}, "notes_on_the_results": {"notes": ["The highest energy at which Rb 4p holds most of the states is −10.92 eV, and the next band begins 5.55 eV above that.", "The remaining notes are on the crystal's structure and ground state.", "An estimate puts this formula's other structure higher. It rests on a stored DFT result in our DFT code's r²SCAN, shifted by a fit to the scale of our DFT code's r²SCAN+rVV10. Only the shift depends on a structure that a learned potential relaxed."]}, "run_times": {"this_property": ["Our DFT code, r²SCAN+rVV10 single point with density of states (8 atoms, 5×5×5 k-mesh, 10×10×10 k-mesh for the density of states): 15 s on 16 vCPUs (AMD EPYC)."]}}